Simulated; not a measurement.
{"material": "amorphous As₁₃Se₄₈Te₃₉", "nominal_atomic_percent": {"As": 13.0, "Se": 48.0, "Te": 39.0}, "how_its_cells_were_made": "A learned potential (a NEP) cooled 6 melts of about 100 atoms (starting temperature 1200 K) at 0.7 K/ps, under 0.3 GPa, and another, PET-MAD, annealed them. VASP, in r²SCAN+rVV10 without spin, then relaxed each glass's atoms and volume at 0 K. The melts were cooled under a load, which was chosen to bring six trial glasses near their measured densities. So fast a quench leaves more disorder than a real glass has, and the composition may really crystallise or unmix.", "cell": "Number 1 of 6. One cell's values scatter about the glass's.", "atoms_in_the_cell": {"As": 12, "Se": 47, "Te": 38}, "structure": {"method": "A learned potential's quench, last relaxed in r²SCAN+rVV10 by our DFT code.", "cubic_cell_side_angstrom": 14.72, "positions_angstrom": {"As": [[12.68, 1.84, 1.83], [6.78, 11.43, 1.04], [10.47, 0.56, 4.53], [1.34, 11.15, 5.9], [10.51, 0.01, 10.98], [6.93, 6.18, 14.71], [6.05, 8.42, 3.07], [2.82, 0.88, 10.53], [1.31, 8.34, 3.61], [9.27, 9.53, 8.6], [7.55, 8.1, 5.79], [11.97, 10.65, 10.1]], "Se": [[8.79, 13.59, 4.56], [0.38, 5.04, 8.83], [7.73, 7.06, 7.98], [13.64, 11.33, 6.49], [10.07, 1.58, 12.78], [1.46, 13.53, 5.68], [11.59, 8.76, 8.64], [14.2, 10.76, 14.65], [8.87, 10.1, 6.29], [10.02, 11.59, 0.37], [8.22, 2.6, 2.57], [2.48, 7.7, 6.69], [8.79, 4.74, 14.3], [1.12, 14.56, 2.05], [10.07, 11.77, 12.78], [4.4, 11.42, 1.69], [4.82, 11.28, 12.66], [14.36, 7.57, 2.14], [13.86, 4.66, 13.83], [11.43, 4.18, 5.26], [13.89, 8.45, 11.41], [2.33, 6.2, 12.26], [12.24, 6.24, 14.5], [7.69, 10.22, 2.92], [13.84, 2.34, 3.82], [9.28, 6.75, 4.85], [12.53, 5.93, 4.12], [3.29, 11.41, 8.91], [2.79, 3.23, 11.01], [2.6, 5.4, 0.92], [13.03, 3.54, 11.94], [10.06, 11.83, 9.17], [0.93, 0.45, 11.95], [12.09, 14.59, 6.18], [4.35, 3.1, 12.78], [7.51, 6.65, 2.3], [1.5, 1.14, 8.54], [11.5, 14.45, 2.46], [0.33, 7.87, 5.74], [14.46, 0.87, 0.49], [7.41, 13.7, 1.62], [1.53, 11.95, 14.18], [7.06, 14.23, 14.0], [11.93, 13.17, 12.19], [1.01, 10.83, 3.48], [12.55, 0.82, 9.9], [8.55, 2.57, 9.52]], "Te": [[12.07, 2.0, 7.69], [7.74, 2.03, 11.87], [11.58, 10.53, 3.52], [2.9, 5.22, 6.19], [4.03, 13.74, 5.78], [0.82, 9.46, 9.66], [11.39, 9.47, 1.0], [6.45, 5.14, 11.71], [6.01, 2.08, 8.54], [5.9, 4.53, 5.7], [1.17, 12.63, 11.76], [0.29, 8.53, 13.67], [4.45, 8.99, 0.94], [5.75, 2.96, 1.47], [7.19, 12.62, 7.75], [4.69, 13.78, 13.23], [14.05, 11.98, 8.91], [14.55, 4.87, 2.85], [4.64, 7.44, 12.18], [2.18, 6.71, 9.76], [13.45, 12.48, 3.08], [2.18, 1.86, 3.35], [2.93, 3.0, 0.3], [10.57, 5.15, 1.38], [4.79, 0.89, 3.21], [6.82, 11.26, 11.08], [12.85, 5.16, 10.0], [5.04, 10.32, 7.63], [9.66, 8.1, 11.88], [6.1, 13.78, 9.96], [4.5, 10.93, 4.96], [7.37, 0.45, 6.38], [8.24, 3.11, 5.04], [9.9, 5.61, 7.09], [3.4, 1.75, 6.95], [7.46, 8.56, 13.45], [8.95, 5.7, 10.54], [4.06, 5.04, 3.53]]}}, "density": {"method": "The volume that VASP's r²SCAN+rVV10 gave after the learned potential's quench.", "known_error": "It was about 4% under the measured density in 32 chalcogenide glasses and films.", "g_per_cm3": 4.93}, "thermal_conductivity": {"method": "Calculated by the harmonic theory of Allen and Feldman, in r²SCAN+rVV10 without spin, by our plane-wave PAW DFT code. That relaxed the cell's atoms again at its volume, to 0.003 eV/Å, and found its force constants by perturbation theory, at 300 eV and Γ. They were interpolated to 4×4×4 wavevectors. The long-ranged forces of the Born charges are left out in this cell, where the filled and empty levels at that k-point, which may be a defect's, lie within 0.5 eV, and the levels there are smeared by 0.05 eV. A mode's diffusivity sums its couplings to the others by the heat flux, and we gave that sum's delta function a Gaussian's standard deviation of 0.31 meV, which is four spacings of the lower half of the modes. The modes have Bose–Einstein statistics, and the structure is frozen at every temperature. Anharmonicity, the long free paths of sound waves, any electrons' heat and a film's interfaces are left out.", "known_error": "It usually reads low, and it failed its check on changes. For about 35 chalcogenide glasses and films at room temperature, it gave a median of about 0.75 of the measured value, and 0.6 to 1.15 for eight in ten. Most bulk selenides read about 0.7, as did Ge₂Sb₂Te₅, the best-measured film, while one laboratory's films and two Te-rich glasses mostly read high. It followed the changes among bulk Ge–Ga–Se glasses, but among like tellurides it did worse than assuming none. Other temperatures are unchecked, and many such glasses soften or crystallise below 600 K.", "cautions": ["Some of these results are doubtful; see the notes after them."], "at_300_k_w_per_m_k": 0.135, "along_x_y_and_z_at_300_k_w_per_m_k": [0.123, 0.148, 0.134], "by_temperature_w_per_m_k": {"100 K": 0.128, "150 K": 0.132, "200 K": 0.134, "250 K": 0.135, "300 K": 0.135, "400 K": 0.136, "500 K": 0.136, "600 K": 0.136}, "notes_on_the_results": {"cautions": ["In this cell, some interpolated modes away from Γ are imaginary, and are left out."]}}, "run_times": ["r²SCAN+rVV10 relaxation, perturbation theory and Allen–Feldman sums in our DFT code (97 atoms): 950 s on 16 vCPUs (AMD EPYC)."]}